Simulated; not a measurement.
{"formula": "PdAl", "space_group": "Pm-3m", "property": "Bader charges", "method": {"name": "r²SCAN, with Bader's analysis of the density", "program": "our DFT code", "known_error": "In our tests on over 100 crystals, our DFT code's and VASP's mean charges of an element differed by 0.01 e in the median, and by about 0.3 e at most, in perchlorates, where our DFT code's match a calculation with all the electrons."}, "notes": ["A Bader charge is not an oxidation state: in a salt it's usually smaller, and in an alloy it also counts how the atoms share the space.", "Our own script averages the atoms' charges, and gives any maximum of the density on a bond between two like atoms of a non-metal or metalloid to those atoms.", "Electrons between the atoms, as in an electride, count as an atom's unless the density has a maximum there.", "The remaining notes are on the crystal's structure and ground state.", "A real form can lie above another if it is made at high pressure or temperature. DFT can also misrank two forms, as r²SCAN puts rutile above anatase, and hcp Co above bcc."], "structure": {"cell": {"a": 3.052}, "sites": [["Pd", "1a", 0, 0, 0], ["Al", "1b", 0.5, 0.5, 0.5]], "relaxed_in": "r²SCAN", "starting_structure": "a calculated one from the Materials Project"}, "values": {"mean_charges_e": {"Pd": -1.81, "Al": 1.81}, "mean_basin_volumes_Å3": {"Pd": 21.8, "Al": 6.7}}, "ground_state": {"method": "r²SCAN", "program": "our DFT code", "energy_above_hull_meV_per_atom": 35, "magnetic_order": "none"}, "notes_on_the_results": {"notes": ["The remaining notes are on the crystal's structure and ground state.", "The crystal lies 35 meV per atom above another structure of this formula, one from the Materials Project in space group P2_13."]}, "run_times": {"this_property": ["Our DFT code, r²SCAN single point with Bader charges (2 atoms, 8,788 k-points): 6 s on 4 vCPUs (Intel Xeon)."]}}